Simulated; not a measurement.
{"material": "TiC on α-Ga₂O₃(11-20)", "family": "contacts to zinc oxide and gallium oxide", "design": {"semiconductor": "alpha-Ga2O3", "face": "(11-20)", "contact": "TiC"}, "name": "TiC on α-Ga₂O₃(11-20)", "semiconductor": "alpha-Ga2O3", "semiconductor_face": "(11-20)", "contact": "TiC", "contact_structure": "rock salt", "contact_space_group": "Fm-3m", "spin": "none, so any magnetic order is left out", "terminating_element": null, "segregated_element": null, "method": "Periodic cells of alternating semiconductor and contact, each with two interfaces and its own orientation of the contact, which takes the strain. The learned potential PET-MAD chose each cell's endings and arrangement. Our DFT code then relaxed all but the semiconductor's middle in r²SCAN (PAW, 480 eV). A barrier joins r²SCAN's Fermi level to the bulk's HSE06 band edges through the electrostatic potential in that middle, with spin–orbit coupling in the valence edge. It and the interface energy are means of the cell's two interfaces. The interface energy is against the bulk semiconductor and the strained contact, whose strain energy is the learned potential's, at the chemical potentials given, which are in the middle of any range that is left free, and against the pure element for any added atoms. That with no reservoir has each cell at the potentials that favour it least, of those that the two crystals allow. A relaxation has settled once its forces are under 0.12 eV/Å and the next step promises under 0.03 eV, or once they are under 0.35 eV/Å and two steps have gained under 0.03 eV.", "check_against_measurements": {"summary": "This method failed its comparison with measurements on such contacts. Against published electron barriers of 28 contacts on ZnO and β-Ga₂O₃, it was 0.57 eV off (root mean square), and 0.28 eV too low on average. The difference between two contacts was 0.75 eV off, which is worse than the 0.25 eV of predicting none, as it makes barriers vary with the metal far more than measured ones do. Compounds and interface energies are unchecked. That comparison came before the search was made to favour stoichiometric faces, and a rerun of most of its cases was still worse than predicting none. The calculated gaps of ZnO and β-Ga₂O₃ are only 2.50 and 4.19 eV, against a measured 3.35 (as quoted in Allen's thesis, University of Canterbury, 2008) and 4.88 (as quoted by Mock et al., Physical Review B 96, 245205, 2017), so hole barriers are probably too low. So these values are this method's, and aren't known to be a real contact's.", "properties": {}}, "notes": ["every interface is clean and at 0 K; the search lets the outer 3 to 4 Å of each crystal mix, which for a reactive metal can take up most or all of the contact, as that may be only 11 Å thick", "the search is short and can miss the lowest arrangement, and the barriers have no image lowering or band bending", "the k-mesh is shifted to leave out the zone's centre, so states at a band's very edge aren't sampled; a negative barrier means that the Fermi level lies in the band, and its size is rough", "VASP supplied the band edges' small steps from the k-mesh to the true extrema, and the spin–orbit shift", "in choosing the cells, any more or less O than a stoichiometric face has was priced at whichever end of the semiconductor's range of chemical potentials favours it least"], "caution": "Some of these results are doubtful; see the notes after them.", "electron_barrier_eV": -0.19, "hole_barrier_eV": 4.82, "hse06_band_gap_eV": 4.62, "interface_energy_J_per_m2": -2.45, "interface_energy_with_no_reservoir_J_per_m2": 1.1, "values_are": "means over the cells", "cells_without_a_result": 0, "barrier_standard_error_eV": 0.29, "barrier_standard_error_is": "from the difference between a cell's two interfaces", "chemical_potentials_against_the_elements_eV": {"Ga": -2.59, "O": -1.72, "Ti": -1.04, "C": -1.04}, "cells": [{"contact_face": "(110)", "contact_strains_percent": [3.5, -6.0], "area_angstrom2": 38.7, "formula": "C21Ga32O53Ti27", "electron_barrier_eV": -0.3, "hole_barrier_eV": 4.92, "interface_energy_J_per_m2": -2.13, "rough_electron_barriers_at_the_semiconductors_upper_and_lower_faces_from_the_field_in_its_middle_eV": [-0.59, -0.01], "depth_of_the_deepest_atom_whose_bonding_differs_from_the_bulks_angstrom": 4.3, "k_mesh": [6, 4, 1], "largest_force_eV_per_angstrom": 0.107, "relaxation_settled": true, "thickest_mixed_layer_angstrom": 0.2, "contact_atoms": 48, "contact_atoms_over_3.6_angstrom_from_the_semiconductors": 24, "structure_from_the_learned_potential": {"lattice_angstrom": [[5.325, 0.0, 0.0], [0.659, 7.264, 0.0], [0.301, 3.248, 34.699]], "species": ["C", "C", "C", "Ti", "Ti", "Ti", "Ti", "Ti", "Ti", "C", "C", "C", "O", "Ti", "Ti", "O", "O", "Ti", "O", "O", "Ga", "Ga", "Ga", "Ga", "O", "O", "O", "O", "O", "O", "Ga", "Ga", "Ga", "Ga", "O", "O", "O", "O", "O", "O", "Ga", "Ga", "Ga", "Ga", "O", "O", "O", "O", "O", "O", "Ga", "Ga", "Ga", "Ga", "O", "O", "O", "O", "O", "O", "Ga", "Ga", "Ga", "Ga", "O", "O", "O", "O", "O", "O", "Ga", "Ga", "Ga", "Ga", "O", "O", "O", "O", "O", "O", "Ga", "Ga", "Ga", "Ga", "O", "O", "O", "O", "O", "O", "Ga", "Ga", "Ga", "Ga", "O", "O", "O", "O", "O", "O", "Ti", "Ti", "Ti", "C", "C", "Ti", "C", "Ti", "Ti", "Ti", "Ti", "Ti", "C", "C", "C", "C", "C", "C", "Ti", "Ti", "Ti", "C", "C", "C", "Ti", "Ti", "Ti", "C", "C", "C", "Ti", "Ti", "Ti"], "cartesian_positions_angstrom": [[0.936, 0.901, -14.284], [3.132, 5.741, -14.269], [4.681, 3.337, -14.266], [2.81, 2.129, -14.313], [5.029, 6.954, -14.31], [1.242, 4.531, -14.272], [5.481, 2.103, -12.808], [2.394, 6.977, -12.8], [3.884, 4.542, -12.77], [3.608, 0.924, -12.743], [5.8, 5.702, -12.69], [1.997, 3.348, -12.632], [0.971, 0.922, -11.339], [5.14, 6.957, -11.328], [2.855, 2.112, -11.329], [4.593, 3.255, -11.299], [3.332, 5.912, -11.186], [0.947, 4.382, -11.082], [0.895, 6.116, -9.924], [3.449, 0.721, -9.809], [2.62, 6.679, -9.399], [1.791, 2.979, -8.911], [4.996, 4.544, -8.663], [4.616, 1.04, -8.425], [1.117, 0.802, -8.234], [3.375, 5.466, -8.198], [4.612, 2.822, -7.903], [5.802, 5.43, -7.178], [2.098, 2.986, -7.031], [3.571, 0.637, -6.945], [1.659, 1.08, -6.322], [1.9, 4.726, -6.226], [4.361, 6.169, -6.215], [3.995, 2.62, -6.149], [3.808, 4.388, -5.498], [2.439, 6.552, -5.572], [5.516, 1.813, -5.299], [2.831, 1.827, -4.753], [1.178, 4.343, -4.504], [5.117, 6.55, -4.496], [1.357, 2.582, -3.738], [4.298, 1.05, -3.738], [4.627, 4.682, -3.738], [1.687, 6.214, -3.738], [0.873, 0.713, -2.982], [4.781, 2.919, -2.982], [3.157, 5.448, -2.76], [5.819, 5.448, -2.225], [3.536, 0.713, -2.003], [2.119, 2.919, -2.003], [4.349, 6.214, -1.246], [1.965, 4.682, -1.246], [1.635, 1.05, -1.246], [4.019, 2.582, -1.246], [3.865, 4.345, -0.489], [2.449, 6.551, -0.489], [5.49, 1.816, -0.267], [2.827, 1.816, 0.267], [1.203, 4.345, 0.489], [5.111, 6.551, 0.489], [1.357, 2.582, 1.246], [4.298, 1.05, 1.246], [4.627, 4.682, 1.246], [1.687, 6.214, 1.246], [0.873, 0.713, 2.003], [4.781, 2.919, 2.003], [3.157, 5.448, 2.225], [0.494, 5.448, 2.76], [3.536, 0.713, 2.982], [2.119, 2.919, 2.982], [4.349, 6.214, 3.738], [1.965, 4.682, 3.738], [1.635, 1.05, 3.738], [4.019, 2.582, 3.738], [3.844, 4.338, 4.551], [2.457, 6.562, 4.521], [5.485, 1.808, 4.757], [2.812, 1.805, 5.323], [1.184, 4.375, 5.548], [5.094, 6.526, 5.55], [1.334, 2.6, 6.209], [4.291, 1.032, 6.219], [1.7, 6.204, 6.201], [4.579, 4.724, 6.279], [4.795, 2.931, 6.991], [0.814, 0.674, 7.005], [3.106, 5.45, 7.268], [5.75, 5.427, 8.0], [2.11, 2.884, 8.057], [3.502, 0.723, 8.11], [4.033, 2.546, 8.634], [1.612, 1.042, 8.645], [2.028, 4.714, 8.693], [4.508, 6.334, 9.088], [2.472, 6.549, 9.606], [3.802, 4.176, 9.642], [5.463, 1.766, 9.674], [4.974, 6.554, 10.949], [1.277, 4.197, 11.084], [2.611, 1.619, 11.108], [4.914, 3.104, 11.231], [0.906, 0.544, 11.268], [3.026, 5.292, 11.314], [5.426, 1.742, 12.618], [3.909, 4.146, 12.639], [3.524, 0.524, 12.673], [2.317, 6.57, 12.654], [2.022, 2.932, 12.695], [5.779, 5.373, 12.721], [4.669, 2.947, 14.215], [0.881, 0.52, 14.22], [3.108, 5.36, 14.238], [2.786, 1.722, 14.166], [4.984, 6.578, 14.175], [1.227, 4.154, 14.18], [3.886, 4.149, 15.761], [5.439, 1.731, 15.756], [2.327, 6.574, 15.759], [2.001, 2.941, 15.753], [3.556, 0.522, 15.751], [5.77, 5.365, 15.758], [1.222, 4.152, 17.304], [2.777, 1.729, 17.303], [4.991, 6.573, 17.304], [4.664, 2.942, 17.308], [0.893, 0.522, 17.307], [3.11, 5.365, 17.308], [3.886, 4.153, 18.863], [5.442, 1.726, 18.864], [2.327, 6.575, 18.861], [2.001, 2.938, 18.848], [3.553, 0.523, 18.855], [5.774, 5.37, 18.849]]}, "structure_relaxed_in_r2scan": {"lattice_angstrom": [[5.325, 0.0, 0.0], [0.659, 7.264, 0.0], [0.299, 3.165, 34.753]], "species": ["C", "C", "C", "Ti", "Ti", "Ti", "Ti", "Ti", "Ti", "C", "C", "C", "O", "Ti", "Ti", "O", "O", "Ti", "O", "O", "Ga", "Ga", "Ga", "Ga", "O", "O", "O", "O", "O", "O", "Ga", "Ga", "Ga", "Ga", "O", "O", "O", "O", "O", "O", "Ga", "Ga", "Ga", "Ga", "O", "O", "O", "O", "O", "O", "Ga", "Ga", "Ga", "Ga", "O", "O", "O", "O", "O", "O", "Ga", "Ga", "Ga", "Ga", "O", "O", "O", "O", "O", "O", "Ga", "Ga", "Ga", "Ga", "O", "O", "O", "O", "O", "O", "Ga", "Ga", "Ga", "Ga", "O", "O", "O", "O", "O", "O", "Ga", "Ga", "Ga", "Ga", "O", "O", "O", "O", "O", "O", "Ti", "Ti", "Ti", "C", "C", "Ti", "C", "Ti", "Ti", "Ti", "Ti", "Ti", "C", "C", "C", "C", "C", "C", "Ti", "Ti", "Ti", "C", "C", "C", "Ti", "Ti", "Ti", "C", "C", "C", "Ti", "Ti", "Ti"], "cartesian_positions_angstrom": [[0.932, 0.961, -14.322], [3.112, 5.795, -14.306], [4.658, 3.388, -14.306], [2.791, 2.176, -14.376], [5.012, 7.009, -14.358], [1.232, 4.59, -14.334], [5.446, 2.146, -12.86], [2.401, 7.049, -12.846], [3.857, 4.582, -12.835], [3.599, 0.982, -12.787], [5.766, 5.749, -12.74], [1.986, 3.41, -12.656], [0.964, 0.982, -11.364], [5.127, 7.023, -11.376], [2.836, 2.149, -11.359], [4.612, 3.321, -11.365], [3.318, 5.984, -11.247], [0.9, 4.438, -11.201], [0.857, 6.126, -9.971], [3.416, 0.728, -9.808], [2.594, 6.689, -9.484], [2.272, 3.516, -8.953], [5.122, 4.482, -8.705], [4.607, 1.032, -8.452], [1.031, 0.596, -8.151], [3.28, 5.268, -8.37], [4.569, 2.799, -7.906], [5.723, 5.388, -7.126], [2.11, 3.018, -7.014], [3.527, 0.601, -6.954], [1.623, 1.083, -6.417], [1.848, 4.718, -6.196], [4.341, 6.181, -6.164], [3.964, 2.627, -6.157], [3.796, 4.39, -5.455], [2.419, 6.535, -5.555], [5.512, 1.814, -5.296], [2.834, 1.824, -4.727], [1.171, 4.347, -4.462], [5.114, 6.552, -4.46], [1.357, 2.582, -3.738], [4.298, 1.05, -3.738], [4.627, 4.682, -3.738], [1.687, 6.214, -3.738], [0.873, 0.713, -2.982], [4.781, 2.919, -2.982], [3.157, 5.448, -2.76], [5.819, 5.448, -2.225], [3.536, 0.713, -2.003], [2.119, 2.919, -2.003], [4.349, 6.214, -1.246], [1.965, 4.682, -1.246], [1.635, 1.05, -1.246], [4.019, 2.582, -1.246], [3.865, 4.345, -0.489], [2.449, 6.551, -0.489], [5.49, 1.816, -0.267], [2.827, 1.816, 0.267], [1.203, 4.345, 0.489], [5.111, 6.551, 0.489], [1.357, 2.582, 1.246], [4.298, 1.05, 1.246], [4.627, 4.682, 1.246], [1.687, 6.214, 1.246], [0.873, 0.713, 2.003], [4.781, 2.919, 2.003], [3.157, 5.448, 2.225], [0.494, 5.448, 2.76], [3.536, 0.713, 2.982], [2.119, 2.919, 2.982], [4.349, 6.214, 3.738], [1.965, 4.682, 3.738], [1.635, 1.05, 3.738], [4.019, 2.582, 3.738], [3.849, 4.35, 4.514], [2.448, 6.559, 4.481], [5.488, 1.813, 4.724], [2.824, 1.813, 5.278], [1.168, 4.376, 5.495], [5.096, 6.545, 5.512], [1.35, 2.614, 6.214], [4.288, 1.039, 6.241], [1.683, 6.216, 6.187], [4.582, 4.742, 6.289], [4.803, 2.943, 6.972], [0.849, 0.696, 6.974], [3.08, 5.439, 7.189], [5.751, 5.473, 7.972], [2.134, 2.892, 8.013], [3.552, 0.735, 8.104], [4.089, 2.558, 8.651], [1.639, 1.041, 8.644], [2.068, 4.739, 8.65], [4.587, 6.384, 9.191], [2.578, 6.556, 9.609], [3.817, 4.161, 9.665], [5.508, 1.756, 9.693], [5.102, 6.602, 11.011], [1.212, 4.132, 11.238], [2.64, 1.609, 11.276], [4.874, 3.059, 11.3], [0.918, 0.536, 11.325], [2.895, 5.18, 11.325], [5.424, 1.703, 12.692], [3.884, 4.133, 12.686], [3.536, 0.517, 12.762], [2.3, 6.532, 12.69], [1.999, 2.892, 12.779], [5.756, 5.328, 12.812], [4.646, 2.911, 14.302], [0.872, 0.49, 14.295], [3.102, 5.334, 14.306], [2.783, 1.69, 14.242], [4.961, 6.546, 14.24], [1.202, 4.131, 14.253], [3.867, 4.122, 15.805], [5.431, 1.706, 15.804], [2.312, 6.543, 15.805], [1.983, 2.907, 15.818], [3.537, 0.489, 15.809], [5.76, 5.337, 15.827], [1.205, 4.123, 17.344], [2.761, 1.704, 17.346], [4.976, 6.547, 17.345], [4.646, 2.91, 17.35], [0.876, 0.495, 17.345], [3.094, 5.337, 17.342], [3.873, 4.128, 18.892], [5.425, 1.697, 18.894], [2.31, 6.547, 18.895], [1.982, 2.907, 18.873], [3.539, 0.496, 18.878], [5.758, 5.338, 18.867]]}}, {"contact_face": "(110)", "contact_strains_percent": [3.5, -6.0], "area_angstrom2": 38.7, "formula": "C20Ga32O55Ti27", "electron_barrier_eV": -0.09, "hole_barrier_eV": 4.71, "interface_energy_J_per_m2": -2.78, "rough_electron_barriers_at_the_semiconductors_upper_and_lower_faces_from_the_field_in_its_middle_eV": [-0.59, 0.42], "k_mesh": [6, 4, 1], "largest_force_eV_per_angstrom": 0.051, "relaxation_settled": true, "thickest_mixed_layer_angstrom": 0.5, "contact_atoms": 47, "contact_atoms_over_3.6_angstrom_from_the_semiconductors": 23, "structure_from_the_learned_potential": {"lattice_angstrom": [[5.325, 0.0, 0.0], [0.659, 7.264, 0.0], [0.188, 2.321, 35.355]], "species": ["Ti", "Ti", "C", "C", "C", "Ti", "Ti", "Ti", "Ti", "C", "C", "C", "O", "Ti", "Ti", "O", "Ti", "O", "O", "O", "O", "O", "Ga", "Ga", "Ga", "Ga", "O", "O", "O", "O", "O", "O", "Ga", "Ga", "Ga", "Ga", "O", "O", "O", "O", "O", "O", "Ga", "Ga", "Ga", "Ga", "O", "O", "O", "O", "O", "O", "Ga", "Ga", "Ga", "Ga", "O", "O", "O", "O", "O", "O", "Ga", "Ga", "Ga", "Ga", "O", "O", "O", "O", "O", "O", "Ga", "Ga", "Ga", "Ga", "O", "O", "O", "O", "O", "O", "Ga", "Ga", "Ga", "Ga", "O", "O", "O", "O", "O", "O", "Ga", "Ga", "Ga", "Ga", "O", "O", "O", "O", "Ti", "Ti", "O", "Ti", "O", "C", "C", "Ti", "Ti", "Ti", "Ti", "C", "C", "C", "Ti", "Ti", "Ti", "Ti", "Ti", "C", "C", "C", "Ti", "Ti", "Ti", "C", "C", "C", "Ti", "Ti", "Ti", "C", "C", "C"], "cartesian_positions_angstrom": [[3.599, 2.941, -14.663], [1.615, 0.515, -14.61], [1.927, 4.157, -14.59], [5.245, 1.711, -14.585], [3.918, 6.576, -14.551], [5.548, 5.36, -14.584], [4.316, 0.58, -13.185], [2.856, 5.287, -13.18], [0.912, 2.965, -13.153], [4.597, 4.178, -13.007], [2.592, 1.663, -12.944], [1.222, 6.576, -12.914], [1.936, 4.054, -11.78], [1.46, 0.607, -11.566], [3.631, 3.0, -11.568], [5.255, 1.764, -11.562], [0.564, 5.248, -11.223], [2.323, 6.402, -10.495], [4.252, 4.371, -10.442], [2.74, 1.834, -9.923], [5.23, 6.628, -9.598], [1.17, 4.362, -9.386], [4.13, 1.003, -8.797], [1.699, 6.225, -8.704], [1.438, 2.621, -8.713], [4.65, 4.689, -8.648], [4.746, 2.818, -8.106], [0.916, 0.784, -8.077], [3.178, 5.471, -7.758], [5.818, 5.482, -7.19], [3.51, 0.705, -7.039], [2.144, 2.943, -7.005], [4.022, 2.562, -6.256], [1.622, 1.055, -6.25], [1.976, 4.696, -6.212], [4.343, 6.227, -6.208], [3.88, 4.337, -5.508], [2.445, 6.556, -5.498], [5.487, 1.813, -5.299], [2.825, 1.807, -4.754], [1.204, 4.341, -4.509], [5.113, 6.558, -4.506], [1.357, 2.582, -3.738], [4.298, 1.05, -3.738], [4.627, 4.682, -3.738], [1.687, 6.214, -3.738], [0.873, 0.713, -2.982], [4.781, 2.919, -2.982], [3.157, 5.448, -2.76], [5.819, 5.448, -2.225], [3.536, 0.713, -2.003], [2.119, 2.919, -2.003], [4.349, 6.214, -1.246], [1.965, 4.682, -1.246], [1.635, 1.05, -1.246], [4.019, 2.582, -1.246], [3.865, 4.345, -0.489], [2.449, 6.551, -0.489], [5.49, 1.816, -0.267], [2.827, 1.816, 0.267], [1.203, 4.345, 0.489], [5.111, 6.551, 0.489], [1.357, 2.582, 1.246], [4.298, 1.05, 1.246], [4.627, 4.682, 1.246], [1.687, 6.214, 1.246], [0.873, 0.713, 2.003], [4.781, 2.919, 2.003], [3.157, 5.448, 2.225], [0.494, 5.448, 2.76], [3.536, 0.713, 2.982], [2.119, 2.919, 2.982], [4.349, 6.214, 3.738], [1.965, 4.682, 3.738], [1.635, 1.05, 3.738], [4.019, 2.582, 3.738], [3.858, 4.331, 4.531], [2.448, 6.554, 4.522], [5.493, 1.833, 4.784], [2.817, 1.804, 5.304], [1.2, 4.352, 5.511], [5.08, 6.556, 5.544], [1.66, 6.194, 6.198], [4.634, 4.643, 6.223], [4.3, 1.094, 6.242], [1.368, 2.584, 6.253], [0.824, 0.638, 7.042], [4.747, 2.913, 7.084], [3.185, 5.426, 7.232], [5.789, 5.361, 7.81], [1.99, 2.871, 8.017], [3.541, 0.849, 8.138], [4.368, 6.307, 8.631], [2.04, 4.694, 8.662], [1.592, 0.952, 8.716], [4.243, 2.547, 8.882], [2.602, 6.445, 9.505], [0.366, 1.74, 9.916], [3.324, 3.875, 9.896], [5.19, 6.289, 10.278], [4.9, 0.44, 11.47], [4.004, 5.167, 11.48], [3.388, 1.602, 11.537], [1.847, 2.894, 11.552], [5.501, 3.965, 11.647], [2.796, 4.067, 12.917], [4.746, 6.491, 12.954], [4.418, 2.854, 13.11], [2.485, 0.488, 13.127], [1.058, 5.195, 13.154], [3.746, 5.267, 14.54], [2.094, 6.499, 14.507], [5.446, 4.029, 14.545], [3.443, 1.627, 14.546], [5.053, 0.353, 14.65], [1.842, 2.894, 14.68], [4.459, 2.845, 16.131], [1.112, 5.266, 16.152], [2.423, 0.409, 16.129], [2.776, 4.049, 16.107], [4.77, 6.474, 16.095], [0.782, 1.631, 16.086], [3.776, 5.263, 17.656], [5.111, 0.426, 17.679], [1.776, 2.833, 17.68], [2.108, 6.47, 17.66], [3.443, 1.627, 17.662], [5.44, 4.052, 17.661], [2.448, 0.427, 19.19], [4.44, 2.829, 19.189], [1.113, 5.262, 19.189], [0.782, 1.627, 19.221], [2.778, 4.049, 19.224], [4.772, 6.471, 19.214]]}, "structure_relaxed_in_r2scan": {"lattice_angstrom": [[5.325, 0.0, 0.0], [0.659, 7.264, 0.0], [0.193, 2.342, 35.4]], "species": ["Ti", "Ti", "C", "C", "C", "Ti", "Ti", "Ti", "Ti", "C", "C", "C", "O", "Ti", "Ti", "O", "Ti", "O", "O", "O", "O", "O", "Ga", "Ga", "Ga", "Ga", "O", "O", "O", "O", "O", "O", "Ga", "Ga", "Ga", "Ga", "O", "O", "O", "O", "O", "O", "Ga", "Ga", "Ga", "Ga", "O", "O", "O", "O", "O", "O", "Ga", "Ga", "Ga", "Ga", "O", "O", "O", "O", "O", "O", "Ga", "Ga", "Ga", "Ga", "O", "O", "O", "O", "O", "O", "Ga", "Ga", "Ga", "Ga", "O", "O", "O", "O", "O", "O", "Ga", "Ga", "Ga", "Ga", "O", "O", "O", "O", "O", "O", "Ga", "Ga", "Ga", "Ga", "O", "O", "O", "O", "Ti", "Ti", "O", "Ti", "O", "C", "C", "Ti", "Ti", "Ti", "Ti", "C", "C", "C", "Ti", "Ti", "Ti", "Ti", "Ti", "C", "C", "C", "Ti", "Ti", "Ti", "C", "C", "C", "Ti", "Ti", "Ti", "C", "C", "C"], "cartesian_positions_angstrom": [[3.606, 2.921, -14.718], [1.628, 0.495, -14.654], [1.946, 4.145, -14.616], [5.245, 1.69, -14.609], [3.931, 6.559, -14.606], [5.552, 5.342, -14.631], [4.309, 0.548, -13.208], [2.87, 5.283, -13.219], [0.935, 2.942, -13.184], [4.608, 4.178, -13.036], [2.609, 1.666, -12.99], [1.241, 6.561, -12.963], [1.955, 4.067, -11.801], [1.454, 0.582, -11.623], [3.628, 3.009, -11.644], [5.272, 1.757, -11.623], [0.564, 5.236, -11.276], [2.241, 6.427, -10.469], [4.276, 4.347, -10.457], [2.736, 1.848, -9.892], [5.174, 6.616, -9.488], [1.165, 4.365, -9.346], [4.072, 1.015, -8.79], [1.672, 6.233, -8.702], [1.446, 2.632, -8.707], [4.638, 4.71, -8.687], [4.736, 2.823, -8.078], [0.934, 0.787, -8.034], [3.169, 5.467, -7.723], [5.818, 5.474, -7.141], [3.516, 0.715, -6.992], [2.139, 2.938, -6.969], [4.03, 2.568, -6.265], [1.624, 1.054, -6.251], [1.975, 4.698, -6.216], [4.343, 6.221, -6.212], [3.875, 4.33, -5.474], [2.452, 6.561, -5.464], [5.488, 1.816, -5.266], [2.826, 1.811, -4.716], [1.208, 4.347, -4.483], [5.108, 6.553, -4.48], [1.357, 2.582, -3.738], [4.298, 1.05, -3.738], [4.627, 4.682, -3.738], [1.687, 6.214, -3.738], [0.873, 0.713, -2.982], [4.781, 2.919, -2.982], [3.157, 5.448, -2.76], [5.819, 5.448, -2.225], [3.536, 0.713, -2.003], [2.119, 2.919, -2.003], [4.349, 6.214, -1.246], [1.965, 4.682, -1.246], [1.635, 1.05, -1.246], [4.019, 2.582, -1.246], [3.865, 4.345, -0.489], [2.449, 6.551, -0.489], [5.49, 1.816, -0.267], [2.827, 1.816, 0.267], [1.203, 4.345, 0.489], [5.111, 6.551, 0.489], [1.357, 2.582, 1.246], [4.298, 1.05, 1.246], [4.627, 4.682, 1.246], [1.687, 6.214, 1.246], [0.873, 0.713, 2.003], [4.781, 2.919, 2.003], [3.157, 5.448, 2.225], [0.494, 5.448, 2.76], [3.536, 0.713, 2.982], [2.119, 2.919, 2.982], [4.349, 6.214, 3.738], [1.965, 4.682, 3.738], [1.635, 1.05, 3.738], [4.019, 2.582, 3.738], [3.86, 4.339, 4.498], [2.44, 6.548, 4.495], [5.489, 1.832, 4.741], [2.819, 1.815, 5.266], [1.189, 4.348, 5.472], [5.08, 6.563, 5.5], [1.657, 6.189, 6.205], [4.622, 4.644, 6.227], [4.294, 1.092, 6.246], [1.367, 2.59, 6.253], [0.843, 0.664, 6.985], [4.752, 2.914, 7.057], [3.163, 5.401, 7.203], [5.778, 5.398, 7.756], [1.995, 2.885, 8.001], [3.551, 0.841, 8.083], [4.339, 6.315, 8.629], [2.002, 4.705, 8.696], [1.573, 0.971, 8.701], [4.226, 2.548, 8.894], [2.568, 6.47, 9.427], [0.344, 1.722, 9.904], [3.279, 3.87, 9.933], [5.137, 6.253, 10.269], [4.925, 0.372, 11.469], [4.008, 5.139, 11.524], [3.425, 1.594, 11.598], [1.9, 2.908, 11.561], [5.521, 3.94, 11.72], [2.83, 4.051, 12.988], [4.768, 6.49, 13.004], [4.444, 2.84, 13.139], [2.506, 0.483, 13.14], [1.102, 5.212, 13.162], [3.775, 5.266, 14.584], [2.118, 6.504, 14.546], [5.481, 4.027, 14.568], [3.464, 1.609, 14.569], [5.074, 0.336, 14.687], [1.873, 2.9, 14.71], [4.49, 2.845, 16.16], [1.13, 5.261, 16.193], [2.438, 0.409, 16.154], [2.792, 4.047, 16.127], [4.795, 6.476, 16.121], [0.801, 1.632, 16.114], [3.793, 5.26, 17.679], [5.125, 0.427, 17.698], [1.801, 2.83, 17.7], [2.124, 6.464, 17.683], [3.466, 1.629, 17.687], [5.462, 4.057, 17.681], [2.458, 0.429, 19.199], [4.461, 2.825, 19.205], [1.129, 5.262, 19.19], [0.8, 1.632, 19.224], [2.788, 4.055, 19.24], [4.789, 6.467, 19.238]]}}], "notes_on_the_results": {"notes": ["in cells 1 and 2 one or more of the contact's atoms have at least four O neighbours, as in their oxide, which the mixed layer's thickness can miss; the barrier is that of this reacted interface", "in cells 1 and 2 the two interfaces together hold much more O than the semiconductor's formula gives, as the search could add and remove atoms; a real contact with less O to draw on could have another barrier", "at electron barriers under 0.27 eV the Fermi level is inside r²SCAN's own conduction band, whose electrons may hold the barrier up", "a negative interface energy may mean that the two crystals gain by reacting, or may come from where a free chemical potential was put in its range. The barrier is that of the arrangements found, and another search could give a different one", "the search could add or remove atoms at the chemical potentials given, as if from a reservoir, and the interface energy includes what that gained; had the two crystals been their only source, with pure elements left over, the same cells would give 1.10 J/m², or less if those elements reacted in turn"]}, "run_times": ["structure search with the learned potential PET-MAD, 2 runs (133 to 134 atoms): 577 to 622 s each on 16 vCPUs (AMD EPYC, Intel Xeon).", "r²SCAN relaxation in our DFT code, 2 runs (133 to 134 atoms): 531 to 594 s each on 16 vCPUs (Intel Xeon).", "r²SCAN single point in our DFT code (133 atoms): 608 s on 16 vCPUs (Intel Xeon).", "r²SCAN single point in our DFT code (134 atoms): 461 s on 16 vCPUs (Intel Xeon)."]}